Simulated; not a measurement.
{"formula": "ZrSiO4", "space_group": "I4_1/amd", "property": "a dopant's or impurity's charge states, levels and formation energy", "of": {"defect": "K on Si's site"}, "series": ["Guests on Si's site in ZrSiO4 (I4_1/amd)", "K on Si's site in different crystals"], "results": {"r²SCAN": {"method": {"name": "r²SCAN supercell at one k-point, searched from several starting structures in PBEsol, corrected for its size, and set against HSE06's band edges, with the energies of the states that are stable or nearly so from a larger supercell of 252 atoms", "program": "VASP 6.6.1 for the supercells and the alignment of the band edges, and our DFT code for the host's permittivities, gap in HSE06 and competing phases, with our own scripts for the search, the relaxations and the size correction", "known_error": "As it's run here, against 16 measured levels of s and p elements on a site (12 in Si or Ge), this method was 0.09 eV off on average, or 7% of the gap (34% at worst), where guessing mid-gap is 31% off. That passed our mark. It gave no value for 2 more. The tests of the method as it's run here weren't blind: the calculation, and our rules for which values count, were refined after results on those cases had been seen, though nothing was fitted to them. Localised holes have come out as much as 0.8 eV too deep, which for Zn in Ga₂O₃ was 108% of the measured depth. Formation energies were checked only for 8 interstitial 3d metals in Si, and were 0.43 eV (16%) from measured ones on average, and mostly too low.", "formation_energies": "They are VASP's, all lowered by 0.05 eV, which is our DFT code's difference from it on single points at a charge of −3, each with its own elements. That is because VASP's PAW files here are lighter."}, "values": {"host_band_gap_in_HSE06_eV": 6.45, "stable_charges": [2, 1, 0, -1, -2, -3], "transition_levels": [{"charges": "+2/+1", "above_valence_band_eV": 1.63, "below_conduction_band_eV": 4.82}, {"charges": "+1/0", "above_valence_band_eV": 2.21, "below_conduction_band_eV": 4.23}, {"charges": "0/-1", "above_valence_band_eV": 2.48, "below_conduction_band_eV": 3.97}, {"charges": "-1/-2", "rests_on": "the carrier's orbital in the distorted cell without it, which avoids self-interaction", "above_valence_band_eV": 2.87, "below_conduction_band_eV": 3.58}, {"charges": "-2/-3", "rests_on": "the carrier's orbital in the distorted cell without it, which avoids self-interaction", "above_valence_band_eV": 3.0, "below_conduction_band_eV": 3.45, "kind": "hole localised at the defect"}], "formation_energy_with_fermi_level_at_valence_band_top_eV": {"+3": 4.82, "+2": 4.22, "+1": 5.84, "0": 8.06, "-1": 10.53, "-2": 13.4, "-3": 16.4}, "formation_energy_with_fermi_level_in_mid_gap_eV": 6.73, "growth_for_these_energies": {"favours_the_defect": "most", "chemical_potentials_from_elements_at_0_K_eV": {"K": -2.85, "Si": -7.11}, "in_equilibrium_with": ["O₂ gas at 1000 K and 1 bar", "solid K₂ZrSi₂O₇ from the Materials Project", "solid ZrO₂ from the Materials Project"]}, "unpaired_electrons": {"+2": 1, "+1": 0, "0": 1, "-1": 0, "-2": 1, "-3": 0}, "capture_of_a_carrier": {"charge_before": -2, "captures": "electron", "zero_phonon_line_eV": 3.45, "relaxation_energy_eV": 1.51, "mean_phonon_energy_meV": 70, "huang_rhys_factor": 21.6, "classical_barrier_to_nonradiative_capture_eV": 0.62, "emission_peak_if_radiative_eV": 1.94, "emission_width_at_300_K_eV": 0.82}}, "bader_charges": {"method": "Bader's partition of r²SCAN's density in our DFT code, on VASP's structures and spins, in units of e. They are usually much smaller than formal charges.", "by_the_cell's_charge": {"+2": {"guest": 0.8, "atom_that_it_replaces": 3.32, "nearest_neighbours": [{"element": "Zr", "count": 1, "mean_charge": 2.71, "in_the_perfect_crystal": 2.77}, {"element": "O", "count": 6, "mean_charge": -1.13, "in_the_perfect_crystal": -1.52}]}, "+1": {"guest": 0.8, "atom_that_it_replaces": 3.32, "nearest_neighbours": [{"element": "O", "count": 6, "mean_charge": -0.97, "in_the_perfect_crystal": -1.52}]}, "0": {"guest": 0.8, "atom_that_it_replaces": 3.32, "nearest_neighbours": [{"element": "O", "count": 6, "mean_charge": -1.05, "in_the_perfect_crystal": -1.52}]}, "−1": {"guest": 0.8, "atom_that_it_replaces": 3.32, "nearest_neighbours": [{"element": "O", "count": 5, "mean_charge": -1.19, "in_the_perfect_crystal": -1.52}]}, "−3": {"guest": 0.77, "atom_that_it_replaces": 3.32, "nearest_neighbours": [{"element": "O", "count": 6, "mean_charge": -1.33, "in_the_perfect_crystal": -1.52}]}}}, "second_code": {"method": "Our DFT code repeated the stable states in r²SCAN as single points on VASP's structures and spins, with its own PAW files and its own energies of the elements. It then searched each for a lower electronic state, with the spin free and the atoms held. The structures, the band edges, any change in a larger supercell and any hydrogen-like estimate are taken from the first calculation, so those aren't checked. For a localised carrier only the closed shell at its structure was repeated, since its energy is taken from that.", "levels_above_valence_band": {"(+2/+1)": {"VASP_eV": 1.63, "dft_eV": 1.69, "difference_as_percent_of_the_gap": 1.0}, "(+1/0)": {"VASP_eV": 2.21, "dft_eV": 2.15, "difference_as_percent_of_the_gap": -0.9}, "(0/−1)": {"VASP_eV": 2.48, "dft_eV": 2.48, "difference_as_percent_of_the_gap": 0.1}, "(−1/−2)": {"VASP_eV": 2.87, "dft_eV": 2.91, "difference_as_percent_of_the_gap": 0.6}, "(−2/−3)": {"VASP_eV": 3.0, "dft_eV": 2.97, "difference_as_percent_of_the_gap": -0.4}}, "formation_energy_from_the_elements_in_mid_gap": {"VASP_eV": 11.04, "dft_eV": 10.98, "difference_as_percent": -0.5}, "search_by_charge": {"+2": "It found no state more than 0.05 eV lower.", "+1": "It found no state more than 0.05 eV lower.", "0": "It found no state more than 0.05 eV lower.", "−1": "It found no state more than 0.05 eV lower.", "−3": "It found no state more than 0.05 eV lower."}}, "g0w0": {"method": "Our DFT code ran G₀W₀ from r²SCAN, without spin–orbit coupling, on the host's own cell, with a k-mesh of 3×3×3, and on the defect's closed shells, with the supercell's 96 sites and one k-point. A closed shell's quasiparticle gives the level with the atoms held, and our own code corrects that for the cell's size, taking its charge as a point. VASP's energy of the relaxation that follows is added where an electron leaves, and subtracted where one arrives. A level that takes several electrons at once is the mean of its steps. These levels weren't converged in the cell's size or checked against measurements, and a d or f level can depend strongly on the functional from which G₀W₀ starts.", "host's_gap_eV": 7.19, "levels": {"(+2/+1)": {"r²SCAN's_level_as_percent_of_HSE06's_gap": 25, "G₀W₀'s_level_above_its_valence_band_eV": 1.69, "as_percent_of_its_gap": 23, "steps": [{"from_charge": 1, "to_charge": 2, "G₀W₀'s_level_with_the_atoms_held_eV": 0.61, "r²SCAN's_relaxation_energy_eV": 1.04, "change_in_a_larger_supercell_eV": 0.03}]}, "(+1/0)": {"r²SCAN's_level_as_percent_of_HSE06's_gap": 34, "G₀W₀'s_level_above_its_valence_band_eV": 2.85, "as_percent_of_its_gap": 40, "steps": [{"from_charge": 1, "to_charge": 0, "G₀W₀'s_level_with_the_atoms_held_eV": 5.92, "r²SCAN's_relaxation_energy_eV": 3.13, "change_in_a_larger_supercell_eV": 0.05}]}, "(0/−1)": {"r²SCAN's_level_as_percent_of_HSE06's_gap": 38, "G₀W₀'s_level_above_its_valence_band_eV": 2.49, "as_percent_of_its_gap": 35, "steps": [{"from_charge": -1, "to_charge": 0, "G₀W₀'s_level_with_the_atoms_held_eV": 1.02, "r²SCAN's_relaxation_energy_eV": 1.57, "change_in_a_larger_supercell_eV": -0.11}]}}}}, "HSE06": {"method": {"name": "HSE06 supercell at one k-point, with the atoms relaxed from where r²SCAN left them after a search in PBEsol, and also from where the other hybrid did, and corrected for its size, with r²SCAN's changes of energy in a larger supercell of 252 atoms", "program": "Our DFT code, after the semilocal runs in VASP 6.6.1, with our own scripts for the search, the relaxations and the size correction", "known_error": "As it's run here, against 18 measured levels of s and p elements on a site (13 in Si or Ge), this method was 0.08 eV off on average, or 9% of the gap (36% at worst), and mostly too high, where guessing mid-gap is 32% off. That passed our mark. The tests of the method as it's run here weren't blind: the calculation, and our rules for which values count, were refined after results on those cases had been seen, though nothing was fitted to them. It usually binds a localised hole less deeply than the study in r²SCAN does."}, "values": {"host_band_gap_eV": 6.46, "stable_charges": [2, 1, 0, -1, -3], "transition_levels": [{"charges": "+2/+1", "above_valence_band_eV": 1.7, "below_conduction_band_eV": 4.76}, {"charges": "+1/0", "above_valence_band_eV": 2.22, "below_conduction_band_eV": 4.24}, {"charges": "0/-1", "above_valence_band_eV": 2.28, "below_conduction_band_eV": 4.18}, {"charges": "-1/-3", "above_valence_band_eV": 3.08, "below_conduction_band_eV": 3.38}]}}, "DD-RSH-CAM": {"method": {"name": "DD-RSH-CAM supercell at one k-point, with the atoms relaxed from where r²SCAN left them after a search in PBEsol, and corrected for its size, with r²SCAN's changes of energy in a larger supercell of 252 atoms", "program": "Our DFT code, after the semilocal runs in VASP 6.6.1, with our own scripts for the search, the relaxations and the size correction", "known_error": "As it's run here, against 16 measured levels of s and p elements on a site (13 in Si or Ge), this method was 0.10 eV off on average, or 10% of the gap (42% at worst), and mostly too high, where guessing mid-gap is 31% off. That passed our mark. It gave no value for 2 more. The tests of the method as it's run here weren't blind: the calculation, and our rules for which values count, were refined after results on those cases had been seen, though nothing was fitted to them. Localised holes have come out over 1 eV too deep, which for Li in MgO is over 150% of the measured depth."}, "values": {"host_band_gap_eV": 8.0, "stable_charges": [3, 2, 1, 0, -1, -3], "transition_levels": [{"charges": "+3/+2", "above_valence_band_eV": 1.35, "below_conduction_band_eV": 6.65}, {"charges": "+2/+1", "above_valence_band_eV": 2.73, "below_conduction_band_eV": 5.27}, {"charges": "+1/0", "above_valence_band_eV": 2.98, "below_conduction_band_eV": 5.02}, {"charges": "0/-1", "above_valence_band_eV": 3.18, "below_conduction_band_eV": 4.82}, {"charges": "-1/-3", "above_valence_band_eV": 4.16, "below_conduction_band_eV": 3.84}], "further_charges_may_be_stable": true}}}, "agreement": "The functionals r²SCAN, HSE06 and DD-RSH-CAM agree that this defect can turn positive (a donor level) or negative (an acceptor level), but not on its charges: in r²SCAN it is stable at a charge of +2, +1, 0, −1, −2 and −3; in HSE06 at +2, +1, 0, −1 and −3; in DD-RSH-CAM at +3, +2, +1, 0, −1 and −3. A level counts here however deep it is, and needn't dope the crystal. Further charges may be stable in DD-RSH-CAM. Of the levels that can be compared, (+2/+1) differs most: r²SCAN, HSE06 and DD-RSH-CAM put it 25%, 26% and 34% of the way up their gaps, and differ by 9% of the gap. These results aren't independent: the hybrids start from r²SCAN's structures and spins, or from each other's, and try no other charge, and r²SCAN takes HSE06's band edges.", "formation_energy_from_the_elements_in_mid_gap": {"about": "The guest comes from its element at 0 K, and any atom that it replaces returns to its own, so no compound limits their chemical potentials. The Fermi level is in the middle of HSE06's gap, and each method has its own lowest charge there. The elements have r²SCAN's structures and magnetic orders in each method, but for weak moments and moves worth under 0.05 eV, and any change that r²SCAN found in a larger supercell is added in each. Unless it's noted otherwise, the r²SCAN and rev-vdW-DF2 values are VASP's, shifted by our DFT code's difference from it on single points in r²SCAN. The HSE06 value comes from the same code and supercells as its levels, with no dispersion forces. The rev-vdW-DF2 value comes from single points in VASP on r²SCAN's structures and spins, at each charge within 0.5 eV of the lowest in r²SCAN. HSE06's and rev-vdW-DF2's formation energies haven't been checked against measurements.", "r²SCAN": {"program": "VASP, shifted towards our DFT code", "charge": -3, "energy_eV": 10.98}, "HSE06": {"program": "our DFT code", "charge": -3, "energy_eV": 11.22, "by_charge_with_fermi_level_at_valence_band_top_eV": {"+2": 8.55, "+1": 10.25, "0": 12.46, "−1": 14.74, "−3": 20.91}}, "rev-vdW-DF2": {"program": "VASP, shifted towards our DFT code", "charge": -3, "energy_eV": 10.32}, "agreement": {"on_the_sign": "they agree", "spread_eV": 0.9, "spread_as_percent_of_the_mean_size": 8}}, "explaining_quantities": {"about": "These are for the first supercell, and the charges that came out stable, except those whose energy is only an estimate. Each functional relaxes from the last one's structure, and stops once it's predicted to gain under 8 meV more (16 in r²SCAN, after its first step), so distances may be a few hundredths of an Å off its own minimum, or still the last one's. One k-point can split bonds that should be equal, by as much as 6% for a soft centre in a narrow gap, and so a splitting of that size doesn't show a real distortion. A guest's move off its site may be false too. Orbitals are Kohn–Sham ones at the supercell's one k-point, which misses the band edges, and count from that functional's own valence-band top with no correction for the cell's charge, so they aren't transition levels. The nearest atoms needn't all be bonded.", "host_band_edges_on_r²SCAN's_structure_with_the_mean_potentials_aligned": {"r²SCAN": {"valence_band_top_eV": 0.0, "conduction_band_bottom_eV": 5.23}, "HSE06": {"valence_band_top_eV": -0.82, "conduction_band_bottom_eV": 5.63}}, "host_static_permittivity_in_r²SCAN_principal_values": [11.9, 12.6, 12.6], "r²SCAN": {"moments_and_shares": "within VASP's atomic spheres", "nearest_atoms_of_the_replaced_atom_Å": {"O": [1.62, 1.62, 1.62, 1.62]}, "by_charge": {"+2": {"nearest_atoms_Å": {"O": [2.32, 2.44, 2.48, 2.52, 2.59, 2.67, 2.89], "Zr": [2.77]}, "guest_off_its_site_Å": 1.4, "largest_move_of_a_host_atom_Å": 2.36, "the_cell's_moment_μB": 1, "moment_on_the_guest_μB": 0.0, "highest_filled_orbital": {"eV": 0.14, "percent_on_the_guest": 1}, "lowest_empty_orbital": {"eV": 1.18, "percent_on_the_guest": 0}}, "+1": {"nearest_atoms_Å": {"O": [2.28, 2.38, 2.53, 2.55, 2.67, 2.72, 2.84, 2.84], "Zr": [2.82]}, "guest_off_its_site_Å": 1.27, "largest_move_of_a_host_atom_Å": 2.32, "the_cell's_moment_μB": 0, "highest_filled_orbital": {"eV": 0.91, "percent_on_the_guest": 1}, "lowest_empty_orbital": {"eV": 3.96, "percent_on_the_guest": 1}}, "0": {"nearest_atoms_Å": {"O": [2.3, 2.4, 2.44, 2.52, 2.65, 2.79], "Zr": [2.85]}, "guest_off_its_site_Å": 1.13, "largest_move_of_a_host_atom_Å": 2.38, "the_cell's_moment_μB": 1, "moment_on_the_guest_μB": 0.0, "highest_filled_orbital": {"eV": 0.65, "percent_on_the_guest": 1}, "lowest_empty_orbital": {"eV": 1.82, "percent_on_the_guest": 0}}, "-1": {"nearest_atoms_Å": {"O": [2.28, 2.32, 2.41, 2.44, 2.74, 2.83]}, "guest_off_its_site_Å": 0.96, "largest_move_of_a_host_atom_Å": 1.58, "the_cell's_moment_μB": 0, "highest_filled_orbital": {"eV": 0.64, "percent_on_the_guest": 3}, "lowest_empty_orbital": {"eV": 4.33, "percent_on_the_guest": 6}}, "-2": {"nearest_atoms_Å": {"O": [2.19, 2.2, 2.4, 2.47, 2.62, 2.66]}, "guest_off_its_site_Å": 1.02, "largest_move_of_a_host_atom_Å": 0.93, "percent_of_the_trapped_carrier_on_the_guest": 6}, "-3": {"nearest_atoms_Å": {"O": [2.2, 2.2, 2.47, 2.47, 2.58, 2.58]}, "guest_off_its_site_Å": 1.07, "largest_move_of_a_host_atom_Å": 0.83, "the_cell's_moment_μB": 0, "highest_filled_orbital": {"eV": 1.11, "percent_on_the_guest": 7}, "lowest_empty_orbital": {"eV": 5.19, "percent_on_the_guest": 0}}}}, "HSE06": {"moments_and_shares": "Hirshfeld's and Voronoi's, in our DFT code", "nearest_atoms_of_the_replaced_atom_Å": {"O": [1.62, 1.62, 1.62, 1.62]}, "by_charge": {"+2": {"nearest_atoms_Å": {"O": [2.3, 2.47, 2.49, 2.51, 2.57, 2.65], "Zr": [2.8]}, "guest_off_its_site_Å": 1.41, "largest_move_of_a_host_atom_Å": 2.38, "the_cell's_moment_μB": 1, "moment_on_the_guest_μB": 0.0, "highest_filled_orbital": {"eV": 0.21, "percent_on_the_guest": 0}, "lowest_empty_orbital": {"eV": 2.93, "percent_on_the_guest": 0}}, "+1": {"nearest_atoms_Å": {"O": [2.28, 2.38, 2.53, 2.55, 2.67, 2.71, 2.83], "Zr": [2.83]}, "guest_off_its_site_Å": 1.27, "largest_move_of_a_host_atom_Å": 2.32, "the_cell's_moment_μB": 0, "highest_filled_orbital": {"eV": 1.08, "percent_on_the_guest": 0}, "lowest_empty_orbital": {"eV": 5.71, "percent_on_the_guest": 6}}, "0": {"nearest_atoms_Å": {"O": [2.3, 2.39, 2.45, 2.53, 2.66, 2.78], "Zr": [2.87]}, "guest_off_its_site_Å": 1.11, "largest_move_of_a_host_atom_Å": 2.41, "the_cell's_moment_μB": 1, "moment_on_the_guest_μB": 0.0, "highest_filled_orbital": {"eV": 0.64, "percent_on_the_guest": 1}, "lowest_empty_orbital": {"eV": 3.34, "percent_on_the_guest": 0}}, "-1": {"nearest_atoms_Å": {"O": [2.28, 2.31, 2.4, 2.45, 2.76, 2.83]}, "guest_off_its_site_Å": 0.93, "largest_move_of_a_host_atom_Å": 1.58, "the_cell's_moment_μB": 0, "highest_filled_orbital": {"eV": 0.56, "percent_on_the_guest": 2}, "lowest_empty_orbital": {"eV": 5.81, "percent_on_the_guest": 5}}, "-3": {"nearest_atoms_Å": {"O": [2.19, 2.19, 2.47, 2.47, 2.6, 2.6]}, "guest_off_its_site_Å": 1.04, "largest_move_of_a_host_atom_Å": 0.82, "the_cell's_moment_μB": 0, "highest_filled_orbital": {"eV": 1.11, "percent_on_the_guest": 6}, "lowest_empty_orbital": {"eV": 6.41, "percent_on_the_guest": 0}}}}, "DD-RSH-CAM": {"moments_and_shares": "Hirshfeld's and Voronoi's, in our DFT code", "nearest_atoms_of_the_replaced_atom_Å": {"O": [1.62, 1.62, 1.62, 1.62]}, "by_charge": {"+3": {"nearest_atoms_Å": {"O": [2.29, 2.45, 2.47, 2.49, 2.51, 2.51, 2.65], "Zr": [2.86]}, "guest_off_its_site_Å": 1.43, "largest_move_of_a_host_atom_Å": 1.65, "the_cell's_moment_μB": 2, "moment_on_the_guest_μB": 0.01, "highest_filled_orbital": {"eV": 0.15, "percent_on_the_guest": 1}, "lowest_empty_orbital": {"eV": 5.04, "percent_on_the_guest": 1}}, "+2": {"nearest_atoms_Å": {"O": [2.29, 2.47, 2.48, 2.51, 2.56, 2.65], "Zr": [2.83]}, "guest_off_its_site_Å": 1.39, "largest_move_of_a_host_atom_Å": 2.38, "the_cell's_moment_μB": 1, "moment_on_the_guest_μB": 0.0, "highest_filled_orbital": {"eV": 0.21, "percent_on_the_guest": 1}, "lowest_empty_orbital": {"eV": 4.93, "percent_on_the_guest": 0}}, "+1": {"nearest_atoms_Å": {"O": [2.27, 2.38, 2.53, 2.54, 2.66, 2.71, 2.83]}, "guest_off_its_site_Å": 1.26, "largest_move_of_a_host_atom_Å": 2.32, "the_cell's_moment_μB": 0, "highest_filled_orbital": {"eV": 1.07, "percent_on_the_guest": 0}, "lowest_empty_orbital": {"eV": 7.25, "percent_on_the_guest": 7}}, "0": {"nearest_atoms_Å": {"O": [2.3, 2.38, 2.45, 2.53, 2.67, 2.78]}, "guest_off_its_site_Å": 1.08, "largest_move_of_a_host_atom_Å": 2.41, "the_cell's_moment_μB": 1, "moment_on_the_guest_μB": 0.0, "highest_filled_orbital": {"eV": 0.62, "percent_on_the_guest": 0}, "lowest_empty_orbital": {"eV": 5.49, "percent_on_the_guest": 0}}, "-1": {"nearest_atoms_Å": {"O": [2.28, 2.31, 2.4, 2.46, 2.79, 2.84]}, "guest_off_its_site_Å": 0.9, "largest_move_of_a_host_atom_Å": 1.58, "the_cell's_moment_μB": 0, "highest_filled_orbital": {"eV": 0.51, "percent_on_the_guest": 1}, "lowest_empty_orbital": {"eV": 7.42, "percent_on_the_guest": 5}}, "-3": {"nearest_atoms_Å": {"O": [2.18, 2.18, 2.46, 2.46, 2.62, 2.63]}, "guest_off_its_site_Å": 1.0, "largest_move_of_a_host_atom_Å": 0.81, "the_cell's_moment_μB": 0, "highest_filled_orbital": {"eV": 1.12, "percent_on_the_guest": 6}, "lowest_empty_orbital": {"eV": 7.93, "percent_on_the_guest": 0}}}}}, "structure": {"host": {"relaxed_in": "r²SCAN", "relaxed_by": "our DFT code", "origin_choice": 2, "cell": {"a": 6.623, "c": 5.988}, "sites": [["Zr", "4a", 0, 0.75, 0.125], ["Si", "4b", 0, 0.25, 0.375], ["O", "16h", 0, 0.066, 0.1958]], "starting_structure": "a measured one from the Crystallography Open Database"}, "defect_in_r²SCAN": {"supercell_vectors_Å": [[6.623, -6.623, 5.988], [6.623, 6.623, 5.988], [-6.623, -6.623, 5.988]], "the_16_nearest_atoms_from_the_guest_by_charge_Å": {"+2": [["O", -0.67, -1.3, 1.8], ["O", 0.72, -2.29, -0.45], ["O", 1.84, -1.11, 1.24], ["O", -0.58, 2.28, 0.89], ["O", -2.59, 0.07, 0.06], ["O", -1.33, -1.17, -2.0], ["Zr", 0.67, 2.47, -1.04], ["O", 1.71, -2.26, 0.54], ["O", 1.81, 2.12, 0.84], ["O", -1.41, 2.18, -1.43], ["O", 0.64, 0.94, -2.8], ["Si", 0.63, 2.2, 1.98], ["Si", -2.64, -1.18, -0.99], ["Zr", 0.68, -1.21, -2.73], ["O", 0.64, 0.92, 2.97], ["O", 2.65, -1.12, -2.01]], "+1": [["O", -0.86, -1.27, 1.69], ["O", 0.49, -2.21, -0.72], ["O", 1.73, -1.3, 1.32], ["O", -0.74, 2.32, 0.78], ["O", 1.76, -2.01, 0.04], ["O", -2.72, 0.11, -0.04], ["Zr", 0.49, 2.53, -1.15], ["O", -1.52, -1.11, -2.13], ["O", 1.65, 2.19, 0.74], ["Si", 0.47, 2.25, 1.88], ["O", 0.48, 0.96, 2.85], ["O", 0.48, 0.97, -2.89], ["Zr", 0.51, -1.2, -2.81], ["O", -1.57, 2.21, -1.53], ["Si", -2.8, -1.13, -1.1], ["Zr", 0.34, -1.18, 3.28]], "0": [["O", 1.1, -1.2, 1.62], ["O", -1.49, -1.04, 1.57], ["O", -0.67, -2.14, -0.96], ["O", 0.55, -2.42, -0.43], ["O", 0.98, 2.35, 0.75], ["O", -1.41, 2.29, 0.75], ["Zr", -0.23, 2.6, -1.16], ["O", 2.95, 0.18, -0.07], ["O", 1.76, -1.0, -2.2], ["Si", -0.22, 2.34, 1.86], ["O", -0.17, 1.09, 2.88], ["O", -0.23, 1.05, -2.93], ["Zr", -0.28, -1.09, -2.92], ["O", 1.82, 2.27, -1.57], ["O", -2.3, -0.98, -2.27], ["Zr", -0.22, -1.08, 3.19]], "-1": [["O", 1.13, 1.2, -1.58], ["O", 0.98, -1.44, -1.54], ["O", 2.13, -0.19, 1.11], ["O", -0.92, 0.07, 2.26], ["O", -2.43, 1.05, -0.68], ["O", -2.4, -1.33, -0.68], ["Zr", -2.75, -0.13, 1.14], ["Si", -2.44, -0.14, -1.79], ["O", -0.31, 3.01, 0.19], ["O", -1.19, -0.11, -2.8], ["Zr", 1.17, -0.16, 2.88], ["O", 0.99, 1.95, 2.34], ["Zr", 0.97, -0.13, -3.15], ["O", 0.89, -2.22, 2.35], ["O", -0.32, -3.35, 0.19], ["Si", 0.93, 3.14, 1.23]], "-2": [["O", -1.35, 0.81, -1.53], ["O", 0.71, -1.18, 1.72], ["O", -0.81, -1.85, -1.31], ["O", -2.01, -0.63, 1.28], ["O", 2.52, 0.57, -0.41], ["O", 0.37, 2.61, 0.35], ["O", 1.28, -0.53, -2.55], ["Si", 2.52, -0.62, -1.51], ["O", -0.77, 1.46, 2.52], ["O", 2.49, -1.83, -0.44], ["Zr", -0.9, -0.59, -2.97], ["Si", -0.84, 2.68, 1.45], ["Zr", 2.68, -0.65, 1.54], ["Zr", -0.9, -0.67, 3.01], ["Zr", -0.88, 2.68, -1.66], ["O", 2.49, 1.44, 1.9]], "-3": [["O", -1.38, 0.7, -1.57], ["O", 0.69, -1.37, 1.58], ["O", -0.74, -1.97, -1.29], ["O", -1.98, -0.73, 1.29], ["O", 2.52, 0.42, -0.37], ["O", 0.41, 2.52, 0.37], ["O", 1.32, -0.67, -2.52], ["O", -0.68, 1.33, 2.53], ["Si", 2.56, -0.77, -1.47], ["Si", -0.78, 2.56, 1.47], ["Zr", 2.55, -0.83, 1.66], ["Zr", -0.84, 2.56, -1.66], ["Zr", -0.85, -0.72, -2.96], ["Zr", -0.73, -0.84, 2.96], ["O", 2.57, -2.02, -0.46], ["O", -2.03, 2.58, 0.46]]}}}, "notes": {"on all the methods": ["Charges from +3 to −3 were calculated, in a supercell of 96 atoms whose images lie 11.1 Å apart. There, at one mean-value k-point, away from Γ, VASP relaxed 128 defect structures with PBEsol, and then, with r²SCAN, the best at each charge that the defect held. A relaxation stops, often at its first step in the second functional, once it is predicted to gain under 4 meV more in the first or 8 meV in the second (16 after its first step), and that gain is counted. One that runs out of steps may have up to 50 meV left. The size correction (after Kumagai and Oba) uses a static permittivity of 11.9 to 12.6 by axis. Of the structures in PBEsol, 84 began from random distortions, at charges of +3, +2, +1, 0, −1, −2 and −3, and two of these came to no usable end. Where PBEsol left other forms near the best there, the lowest few were relaxed in r²SCAN too. Last, ten in PBEsol began from the best structure of a nearby charge, which led to a lower state at a charge of +2, +1 and 0. That stage, with its finds carried to nearby charges, lowered the first supercell's own state by 1.52 eV at +2, 1.14 eV at +1 and 0.62 eV at 0.", "This K has no valence electron left to give once the defect's charge is −3, so at −1 and +1 the further holes are on the host's atoms.", "Only the nearest neighbours are listed, so longer bonds may be left out.", "Every value leaves out spin–orbit coupling, which in r²SCAN hardly changes the host's gap.", "The host was relaxed with its symmetry kept. On a coarser k-mesh that both codes took, VASP's gap with the supercell's PAW files differs from our DFT code's in HSE06 by +0.007 eV (+0.1%), and in DD-RSH-CAM by +0.024 eV (+0.3%).", "DD-RSH-CAM's share of exact exchange comes from the electronic permittivity in r²SCAN, and wasn't made self-consistent. Fitted to the screening in the random-phase approximation on r²SCAN's bands, its inverse range is 1.47 Å⁻¹.", "The search can still miss a lower structure. In 91 settled defects of a random sample, twelve further random starting structures at each charge that they held lowered the least energy at some Fermi level by over 0.1 eV in 11, in r²SCAN's first supercell. The median of those falls was 0.4 eV (17% of the gap), and the largest 1.9 eV. Counting unstable charges too, 27 of 424 states fell by over 0.1 eV. This record's values include no such further random structures.", "To scale any error here, 0.1 eV is 1.6% of this crystal's gap in HSE06. The tests and other runs of ours that the methods' notes cite mostly used earlier builds of the programs."], "on r²SCAN": ["Aligned by the mean electrostatic potential, HSE06's valence-band top lies 0.82 eV below r²SCAN's, and its conduction-band bottom 0.40 eV above r²SCAN's, whose gap is 5.23 eV with the supercell's settings. Unless it is said below, a deep level stays put while those edges move, so its depth changes by that edge's shift.", "With r²SCAN, VASP also relaxed the states that are stable or nearly so in a larger supercell, of 252 atoms whose images lie 14.5 Å apart, and corrected them likewise. That changed their energies by −0.01 eV at +2, +0.02 eV at +1, +0.07 eV at 0, −0.04 eV at −1, 0.00 eV at −2, 0.00 eV at −2 with the hole trapped, +0.04 eV at −2 with the hole trapped in another way and −0.04 eV at −3. The results include those changes, while the structures and the relaxation that follows a capture are the first cell's. Any other charge takes the change of the nearest one that was repeated without a trapped carrier. Counting from the valence-band top, the first cell alone gave (+2/+1) at 1.59 eV; (+1/0) at 2.17 eV; (0/−1) at 2.59 eV; (−1/−2) unsettled at 2.82 eV; (−2/−3) at 3.04 eV. A still larger cell might move (0/−1) by up to as much again, either way.", "At the level (−2/−3) the hole is localised on a single O (one with 1 K and 2 Zr neighbours). Its energy is taken from the orbital that it empties, in the distorted cell with that orbital filled, since r²SCAN would spread it out, and moves with the valence-band top from r²SCAN to HSE06.", "At a charge of −3, it has 6 O at 2.20 to 2.58 Å, where Si had 4 O at 1.62 Å, and lies 1.1 Å off the site, and 2 O atoms have moved 0.8 Å away from the defect's site. At a charge of −1, it has 5 O at 2.28 to 2.74 Å, where Si had 4 O at 1.62 Å, and lies 1.0 Å off the site, and one O atom has moved 1.6 Å away from the defect's site, and two O have formed a bond of 1.47 Å. At a charge of 0, with one unpaired electron and 78% of the atoms' spin on two O, it has 6 O at 2.30 to 2.79 Å, where Si had 4 O at 1.62 Å, and lies 1.1 Å off the site, and one O atom has moved 2.4 Å off its site, and two O have formed a bond of 1.35 Å. At a charge of +1, it has 6 O at 2.28 to 2.72 Å, where Si had 4 O at 1.62 Å, and lies 1.3 Å off the site, and one O atom has moved 2.3 Å off its site, and two O have formed a bond of 1.47 Å. At a charge of +2, with one unpaired electron and 81% of the atoms' spin on three O, it has 6 O at 2.32 to 2.67 Å and 1 Zr at 2.77 Å, where Si had 4 O at 1.62 Å (of which 1 O is now 2.89 Å away), and lies 1.4 Å off the site, and one O atom has moved 2.4 Å off its site, and two O have formed a bond of 1.36 Å. At a charge of −2 the defect has the localised hole. 60% of its orbital is on one O, with 22% on another O nearby. The first O's 2 bonds to Zr, of 1.94 to 2.05 Å, lengthen by between 0.08 and 0.11 Å, and its bond to K, of 2.20 Å, hardly changes. The O moves 0.18 Å relative to those neighbours.", "At a charge of −2 the defect can capture an electron from the conduction-band bottom, which frees 3.45 eV. The atoms then move, by 3.1 amu^½ Å in mass-weighted distance, and give 1.51 eV to phonons, so the emission peaks at 1.94 eV. Of that relaxation, 0.32 eV is the correction for the cell's size, mostly for the ions' polarisation beyond it. The motion and its forces are only those within the cell. By the forces that set off that motion, the phonons' mean energy is 70 meV, and so the Huang–Rhys factor is 22. That makes the band 0.76 eV wide at half its height in the cold, and 0.82 eV at 300 K. The two states' parabolas cross 0.62 eV up, which is the classical barrier to capture without light. Any error in HSE06's gap passes into these energies. Stiff modes rule the phonons' mean energy, so the Huang–Rhys factor is a lower bound. The electron is taken from its band's edge, though by this method it first traps itself in this crystal, by 0.57 eV, which would lower the zero-phonon line by as much. In our tests of an earlier version of this method in GaN, emission peaks were 0.15 to 0.9 eV too low, or 4 to 26% of its gap.", "By this method a hole also traps itself in the perfect crystal, by 0.32 eV, so no more than the rest of its depth binds it to the defect.", "O₂ is taken as no richer than at 1000 K and 1 bar, and all else is at 0 K. With the Fermi level less than 0.98 eV below the conduction-band bottom its energy is below zero, so it would form until it had pushed the Fermi level back.", "The supercell's shape and volume were held, and the strain around this K reaches its images, so the formation energies may be too high or too low.", "The charge −2 is stable by only 0.07 eV, which is within this method's error, so it may not be stable at all. HSE06 often makes so wide a gap too narrow, by a few tenths of an eV or, in the widest, by over 2 eV, so levels may lie further from one edge or both than is given, and one just inside the true gap may be missed. The edges' error also passes into the formation energies of charged states, and of those with a shallow or localised carrier.", "The chemical potentials rest on energies at 0 K in r²SCAN, by our DFT code, of the elements, the host and any competing phases, each relaxed within its symmetry and searched for lower magnetic states in small cells. Those phases were picked from lists of known and predicted crystals by earlier calculations and learned potentials' estimates, so one may have been missed. Unmeasured cells that seem to be only the host with a little of the guest weren't counted.", "Between the charges +2 and +1 this K's Bader charge changes by only 0.01 e, so the carriers that make that difference probably lie mostly on the host's atoms.", "Between the charges +1 and 0 this K's Bader charge changes by only 0.01 e, so the carriers that make that difference probably lie mostly on the host's atoms.", "Between the charges 0 and −1 this K's Bader charge changes by only 0.01 e, so the carriers that make that difference probably lie mostly on the host's atoms.", "Between the charges −1 and −3 this K's Bader charge changes by only 0.03 e, so the carriers that make that difference probably lie mostly on the host's atoms."], "on HSE06": ["Our DFT code then relaxed the perfect cell and nine of the defect's structures in HSE06, on the same lattice. The perfect cell's atoms moved by up to 0.01 Å, which gained 0.01 eV, and the defect's structures were given the same moves beforehand. The valence-band top and the gap of 6.46 eV are HSE06's by our DFT code for the crystal's own cell, whose atoms were relaxed likewise, but on a k-mesh and with its symmetry kept. That widened the gap by 0.01 eV.", "At each structure's end our DFT code searched for a lower electronic state, with the net spin free. The atoms were held in that search, so it can miss a state that is lower only once they have moved. For the states that count it found none more than 0.03 eV lower.", "At a charge of −2 the defect was also relaxed from the structure and spin that it has in DD-RSH-CAM, which gave no clearly lower state that it holds tightly.", "With r²SCAN, VASP also relaxed the states that are stable or nearly so in a larger supercell, of 252 atoms whose images lie 14.5 Å apart, and corrected them likewise. That changed their energies by −0.01 eV at +2, +0.02 eV at +1, +0.07 eV at 0, −0.04 eV at −1, 0.00 eV at −2 and −0.04 eV at −3. HSE06 wasn't run in that cell, and its energies at those charges are given the same changes. A still larger cell might move a level by up to as much again, either way. Any other charge takes the change of the nearest one that was repeated without a trapped carrier. Where its own hole is spread and not trapped, that state takes the change of the one without it.", "As the Fermi level rises through the gap, the defect's charge goes from +2 to +1, then 0, then −1, then −3. (+2/+1) lies 1.70 eV above the valence-band top and 4.76 eV below the conduction-band bottom. (+1/0) lies 2.22 eV above the valence-band top and 4.24 eV below the conduction-band bottom. (0/−1) lies 2.28 eV above the valence-band top and 4.18 eV below the conduction-band bottom. (−1/−3) lies 3.08 eV above the valence-band top and 3.38 eV below the conduction-band bottom. It takes more than one electron at once (negative U), and there the charge −2 lies 0.32 eV higher.", "Counting from the valence-band top, the study from r²SCAN's energies, in HSE06's gap of 6.45 eV on r²SCAN's structure, has (+2/+1) at 1.63 eV; (+1/0) at 2.21 eV; (0/−1) at 2.48 eV; (−1/−2) at 2.87 eV; (−2/−3) at 3.00 eV. That study's energy at a charge of −2 isn't plain r²SCAN's, whose self-interaction tends to spread a carrier. The trapped hole's energy is taken from its orbital, as calculated in the same structure without that carrier.", "At a charge of −3, it has 6 O at 2.19 to 2.60 Å, where Si had 4 O at 1.62 Å, and lies 1.0 Å off the site, and 2 O atoms have moved 0.8 Å away from the defect's site. At a charge of −1, it has 5 O at 2.28 to 2.76 Å, where Si had 4 O at 1.62 Å, and lies 0.9 Å off the site, and one O atom has moved 1.6 Å away from the defect's site, and two O have formed a bond of 1.42 Å. At a charge of 0, with one unpaired electron and 88% of the atoms' spin on two O, it has 6 O at 2.30 to 2.78 Å, where Si had 4 O at 1.62 Å, and lies 1.1 Å off the site, and one O atom has moved 2.4 Å off its site, and two O have formed a bond of 1.31 Å. At a charge of +1, it has 6 O at 2.28 to 2.71 Å, where Si had 4 O at 1.62 Å, and lies 1.3 Å off the site, and one O atom has moved 2.3 Å off its site, and two O have formed a bond of 1.42 Å. At a charge of +2, with one unpaired electron and 90% of the atoms' spin on three O, it has 6 O at 2.30 to 2.65 Å and 1 Zr at 2.80 Å, where Si had 4 O at 1.62 Å (of which 1 O is now 2.90 Å away), and lies 1.4 Å off the site, and one O atom has moved 2.4 Å off its site, and two O have formed a bond of 1.31 Å.", "The defect's own relaxation in HSE06 gained 0.10 eV at +3, 0.17 eV at +2, 0.09 eV at +1, 0.09 eV at 0, 0.05 eV at −1, 0.33 eV at −2 and 0.04 eV at −3. With self-interaction taken out, the study in r²SCAN traps a hole 3.00 eV from the valence-band top, at a charge of −2. Methods can differ by half an eV or more on such a carrier, even on one structure.", "The following capture's numbers are only for information, and aren't settled, since one of its two states isn't counted as stable. At a charge of −2 the defect can capture a hole from the valence-band top, which frees 3.40 eV. Its luminescence isn't settled, since in one parabola the forces would account for under half of the relaxation within the cell (as where a bond forms or breaks, or more rarely where one k-point sets the two states' unlike orientations apart in energy), so these numbers are only for information. The atoms then move, by 7.4 amu^½ Å in mass-weighted distance, and give 3.11 eV to phonons, so the emission peaks at 0.29 eV. Of that relaxation, 0.26 eV is the correction for the cell's size, mostly for the ions' polarisation beyond it. The motion and its forces are only those within the cell. Any error in HSE06's gap passes into these energies. So this capture's relaxation probably includes a step from one well to another, which one pair of parabolas doesn't describe, and no phonon energy, Huang–Rhys factor, barrier or width is given. This capture is at the level (−1/−2), 3.40 eV above the valence-band top and 3.06 eV below the conduction-band bottom. That isn't among the levels above, since the state at a charge of −2 misses being stable by 0.32 eV where it comes nearest. In that state, with one unpaired electron and 68% of the atoms' spin on one O, it has 5 O at 2.19 to 2.63 Å, where Si had 4 O at 1.62 Å, and lies 1.0 Å off the site, and 2 O atoms have moved 0.7 to 0.9 Å away from the defect's site.", "The charge 0 is stable by only 0.03 eV, which is within this method's error, so it may not be stable at all. HSE06 often makes so wide a gap too narrow, by a few tenths of an eV or, in the widest, by over 2 eV, so levels may lie further from one edge or both than is given, and one just inside the true gap may be missed.", "The search can miss holes that are trapped on separate anions, and the hybrid was given a further start for them only where its notes say so, on one choice of atoms. So a state with several holes may lie lower than any here, by some tenths of an eV or more, which would move or add levels on the valence band's side."], "on DD-RSH-CAM": ["Our DFT code then relaxed the perfect cell and eight of the defect's structures in DD-RSH-CAM, on the same lattice. The perfect cell's atoms moved by up to 0.01 Å, which gained 0.12 eV, and the defect's structures were given the same moves beforehand. The valence-band top and the gap of 8.00 eV are DD-RSH-CAM's by our DFT code for the crystal's own cell, whose atoms were relaxed likewise, but on a k-mesh and with its symmetry kept. That narrowed the gap by 0.01 eV. DD-RSH-CAM's share of exact exchange falls from 100% at short range to 26% at long range, which is the inverse of the crystal's electronic permittivity, and is half way between at 0.3 Å. Where a band edge is made of d levels whose shell isn't full, DD-RSH-CAM's gap can be far too wide: by 1 to 3 eV in the monoxides from MnO to NiO (Liu et al., 2020, J. Phys.: Condens. Matter 32, 015502). In our tests it is 0.7 eV too wide in TiO₂, whose shell is empty, and in LiCoO₂, whose cobalt has no moment, it is 6.5 eV where HSE06 gives 4.2.", "At each structure's end our DFT code searched for a lower electronic state, with the net spin free. The atoms were held in that search, so it can miss a state that is lower only once they have moved. For the states that count it found none more than 0.03 eV lower.", "With r²SCAN, VASP also relaxed the states that are stable or nearly so in a larger supercell, of 252 atoms whose images lie 14.5 Å apart, and corrected them likewise. That changed their energies by −0.01 eV at +2, +0.02 eV at +1, +0.07 eV at 0, −0.04 eV at −1, 0.00 eV at −2 and −0.04 eV at −3. DD-RSH-CAM wasn't run in that cell, and its energies at those charges are given the same changes. A still larger cell might move a level by up to as much again, either way. Any other charge takes the change of the nearest one that was repeated without a trapped carrier. Where its own hole is spread and not trapped, that state takes the change of the one without it.", "As the Fermi level rises through the gap, the defect's charge goes from +3 to +2, then +1, then 0, then −1, then −3. (+3/+2) lies 1.35 eV above the valence-band top and 6.65 eV below the conduction-band bottom. (+2/+1) lies 2.73 eV above the valence-band top and 5.27 eV below the conduction-band bottom. (+1/0) lies 2.98 eV above the valence-band top and 5.02 eV below the conduction-band bottom. (0/−1) lies 3.18 eV above the valence-band top and 4.82 eV below the conduction-band bottom. (−1/−3) lies 4.16 eV above the valence-band top and 3.84 eV below the conduction-band bottom. It takes more than one electron at once (negative U), and there the charge −2 lies 0.22 eV higher.", "Counting from the valence-band top, the study from r²SCAN's energies, in HSE06's gap of 6.4 eV, has (+2/+1) at 1.63 eV; (+1/0) at 2.21 eV; (0/−1) at 2.48 eV; (−1/−2) at 2.87 eV; (−2/−3) at 3.00 eV. That puts (+2/+1) 4.82 eV, (+1/0) 4.23 eV, (0/−1) 3.97 eV, (−1/−2) 3.58 eV and (−2/−3) 3.45 eV below HSE06's conduction-band bottom. That study's energy at a charge of −2 isn't plain r²SCAN's, whose self-interaction tends to spread a carrier. The trapped hole's energy is taken from its orbital, as calculated in the same structure without that carrier.", "At a charge of −3, it has 6 O at 2.18 to 2.63 Å, where Si had 4 O at 1.62 Å, and lies 1.0 Å off the site, and 2 O atoms have moved 0.8 Å away from the defect's site. At a charge of −1, it has 5 O at 2.28 to 2.79 Å, where Si had 4 O at 1.62 Å, and lies 0.9 Å off the site, and one O atom has moved 1.6 Å away from the defect's site, and two O have formed a bond of 1.40 Å. At a charge of 0, with one unpaired electron and 92% of the atoms' spin on two O, it has 6 O at 2.30 to 2.78 Å, where Si had 4 O at 1.62 Å, and lies 1.1 Å off the site, and one O atom has moved 2.4 Å off its site, and two O have formed a bond of 1.29 Å. At a charge of +1, it has 6 O at 2.27 to 2.71 Å, where Si had 4 O at 1.62 Å, and lies 1.3 Å off the site, and one O atom has moved 2.3 Å off its site, and two O have formed a bond of 1.40 Å. At a charge of +2, with one unpaired electron and 94% of the atoms' spin on three O, it has 6 O at 2.29 to 2.65 Å, where Si had 4 O at 1.62 Å (of which 1 O is now 2.89 Å away), and lies 1.4 Å off the site, and one O atom has moved 2.4 Å off its site, and two O have formed a bond of 1.29 Å.", "The defect's own relaxation in DD-RSH-CAM gained 0.22 eV at +3, 0.36 eV at +2, 0.21 eV at +1, 0.24 eV at 0, 0.17 eV at −1, 0.69 eV at −2 and 0.16 eV at −3. With self-interaction taken out, the study in r²SCAN traps a hole 3.00 eV from the valence-band top, at a charge of −2. Methods can differ by half an eV or more on such a carrier, even on one structure.", "The following capture's numbers are only for information, and aren't settled, since one of its two states isn't counted as stable. At a charge of −2 the defect can capture an electron from the conduction-band bottom, which frees 4.06 eV. The atoms then move, by 3.3 amu^½ Å in mass-weighted distance, and give 1.89 eV to phonons, so the emission peaks at 2.17 eV. Of that relaxation, 0.35 eV is the correction for the cell's size, mostly for the ions' polarisation beyond it. The motion and its forces are only those within the cell. By the forces that set off that motion, the phonons' mean energy is 68 meV, and so the Huang–Rhys factor is 28. That makes the band 0.84 eV wide at half its height in the cold, and 0.90 eV at 300 K. The two states' parabolas cross 0.63 eV up, which is the classical barrier to capture without light. Any error in DD-RSH-CAM's gap passes into these energies. This capture is at the level (−2/−3), 3.94 eV above the valence-band top and 4.06 eV below the conduction-band bottom. That isn't among the levels above, since the state at a charge of −2 misses being stable by 0.22 eV where it comes nearest. In that state, with one unpaired electron and 75% of the atoms' spin on one O, it has 4 O at 2.16 to 2.46 Å, where Si had 4 O at 1.62 Å, and lies 1.0 Å off the site, and 2 O atoms have moved 0.7 to 0.9 Å away from the defect's site.", "The charge 0 is stable by only 0.10 eV, which is within this method's error, so it may not be stable at all. In the study in r²SCAN, the last hole at a charge of +3 is bound hardly more deeply, if at all, than one that traps itself in the perfect crystal, which gains 0.32 eV with its self-interaction avoided. So it may belong or pass to the host, and that charge may not be stable.", "The search didn't go past a charge of +3, at which two O are bonded to each other. Such a state can often take a further hole, so a higher charge may be stable.", "The search can miss holes that are trapped on separate anions, and the hybrid was given a further start for them only where its notes say so, on one choice of atoms. So a state with several holes may lie lower than any here, by some tenths of an eV or more, which would move or add levels on the valence band's side."]}, "run_times": ["HSE06 single point, with a search for lower states, in our DFT code, 2 runs (96 atoms): 385 to 395 s each on 8 vCPUs (AMD EPYC, Intel Xeon).", "HSE06 relaxation, with a search for lower states, in our DFT code, 11 runs (96 atoms): 219 to 5,450 s each on 8 vCPUs (AMD EPYC, Intel Xeon).", "HSE06 band edges of the host in our DFT code (12 atoms): 14 s on 16 vCPUs (AMD EPYC).", "HSE06 relaxation of the host's own cell in our DFT code (12 atoms): 37 s on 8 vCPUs (Intel Xeon).", "HSE06 band edges of the host in our DFT code (12 atoms): 145 s on 8 vCPUs (Intel Xeon).", "DD-RSH-CAM single point, with a search for lower states, in our DFT code, 2 runs (96 atoms): 407 to 680 s each on 8 vCPUs (AMD EPYC, Intel Xeon).", "DD-RSH-CAM relaxation, with a search for lower states, in our DFT code, 9 runs (96 atoms): 500 to 6,466 s each on 8 vCPUs (AMD EPYC, Intel Xeon).", "DD-RSH-CAM band edges of the host in our DFT code (12 atoms): 18 s on 16 vCPUs (AMD EPYC).", "DD-RSH-CAM relaxation of the host's own cell in our DFT code (12 atoms): 68 s on 8 vCPUs (AMD EPYC).", "DD-RSH-CAM band edges of the host in our DFT code (12 atoms): 216 s on 8 vCPUs (Intel Xeon).", "HSE06 single point of a reference in our DFT code, 2 runs (1 to 2 atoms): 11 to 16 s each on 8 vCPUs (AMD EPYC).", "r²SCAN single point, with a search for lower states, in our DFT code, 7 runs (96 atoms): 43 to 287 s each on 8 vCPUs (AMD EPYC, Intel Xeon).", "r²SCAN single point of a reference in our DFT code, 2 runs (1 to 2 atoms): 3 to 4 s each on 8 vCPUs (AMD EPYC).", "G₀W₀ of the host in our DFT code (12 atoms): 8 s on 16 vCPUs (AMD EPYC).", "G₀W₀ of a doped supercell in our DFT code, 2 runs (96 atoms): 74 to 175 s each on 16 vCPUs (AMD EPYC, Intel Xeon)."]}